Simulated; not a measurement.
{"formula": "CaMg30FeO32", "space_group": "P4/mmm", "property": "band gap and magnetic moments under pressure", "method": {"name": "r²SCAN+U (U = 2.5 eV on Fe), from cells of slightly less and more volume with the shape and atoms relaxed, at 0 K", "program": "dft", "known_error": "In our tests of r²SCAN on nine mostly stiff crystals without moments, the gap's dE/d ln V was on average 1.0 eV from the measured one and its dE/dP 7 meV per GPa, though a soft crystal's error per GPa can be many times that, and those tests say nothing of a magnet's slopes."}, "notes": ["The remaining notes are on the crystal's structure and ground state.", "In our tests on oxides, the gap in r²SCAN with a U missed measured ones by 0.5 eV on average, and was about as often too wide as too narrow.", "r²SCAN+U can choose the wrong magnetic order, or give one to a crystal that really has none."], "caution": "Some of these results are doubtful; see the notes after them.", "structure": {"cell": {"a": 8.477, "c": 8.448}, "sites": [["Ca", "1a", 0, 0, 0], ["Mg", "1c", 0.5, 0.5, 0], ["Mg", "1d", 0.5, 0.5, 0.5], ["Mg", "2e", 0, 0.5, 0.5], ["Mg", "2f", 0, 0.5, 0], ["Mg", "4j", 0.2531, 0.2531, 0], ["Mg", "4k", 0.25, 0.25, 0.5], ["Mg", "8s", 0.2547, 0, 0.253], ["Mg", "8t", 0.2506, 0.5, 0.2506], ["Fe", "1b", 0, 0, 0.5], ["O", "2g", 0, 0, 0.262], ["O", "2h", 0.5, 0.5, 0.2502], ["O", "4i", 0, 0.5, 0.251], ["O", "4l", 0.2623, 0, 0], ["O", "4m", 0.2591, 0, 0.5], ["O", "4n", 0.2522, 0.5, 0], ["O", "4o", 0.2514, 0.5, 0.5], ["O", "8r", 0.2496, 0.2496, 0.2499]], "relaxed_in": "r²SCAN+U (U = 2.5 eV on Fe)", "starting_structure": "a calculated one from the Materials Project"}, "values": {"gap_slope_with_pressure_meV_per_GPa": null, "gap_slope_with_log_volume_eV": null, "least_direct_gap_slope_with_log_volume_eV": null, "log_moment_slope_with_log_volume": 0.0, "hydrostatic_bulk_modulus_GPa": 164}, "ground_state": {"method": "r²SCAN+U", "program": "dft", "energy_above_hull_meV_per_atom": 19, "band_gap_eV": 3.44, "magnetic_order": "ferromagnetic", "kind_of_order_is_decided_in_this_method": false}, "notes_on_the_results": {"notes": ["With 2% less and more volume (steps of 0.02 in ln V), and the shape and atoms relaxed, in the same magnetic order, the pressure changes by +3.42 and −3.15 GPa, which is a bulk modulus of 164 GPa. Each 1% of volume changes a by 0.34% and c by 0.32%.", "The r²SCAN+U gap changes by +60 meV when squeezed and by −134 meV when stretched. Those make no single slope. The squeezed side alone gives a dE/d ln V of −3.02 eV and the stretched side −6.69, and neither counts as a result.", "The least direct gap is given no slope, since the cell folds the bands of a smaller one.", "The integral of the spin density's size, which is 0.06 μB per atom, changes by +0.01% when squeezed and by −0.01% when stretched, so d ln m/d ln V is 0.00. The net moment doesn't change.", "The remaining notes are on the crystal's structure and ground state.", "The lowest calculated mixture of competing phases rests on the fitted energy of Fe, with which that metal's compounds are usually off by 0.1 eV for each of its atoms, and seldom by over 0.3. Alloys and other metal-rich compounds of Fe are left out in r²SCAN+U, and one of them might lower the mixture.", "The magnetic order is undecided, since the lowest states are too close to rank with confidence. The spins lie 8.4 Å or more apart and hardly couple, so they would be paramagnetic at all but the lowest temperatures."]}, "run_times": {"this_property": ["r²SCAN+U relaxation in a fixed cell, 5 runs (64 atoms, 5×5×5 k-mesh, spin-polarised): from 84 s (2 steps) to 3.4 min (4 steps) on 16 vCPUs (Intel Xeon), summing to 11 min.", "r²SCAN+U single point with band energies, 3 runs (64 atoms, 5×5×5 k-mesh, bands at 27 k-points, spin-polarised): 62 s to 1.7 min each on 16 vCPUs, summing to 4.3 min.", "Together these used 4.2 vCPU-hours."]}}